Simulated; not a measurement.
{"formula": "Mg15Hf", "space_group": "P-6m2", "property": "relaxed structure and formation energy", "method": {"name": "r²SCAN", "program": "dft", "known_error": "On alloys and other crystals with few anions or none in our tests, it missed measured formation enthalpies by 0.05 eV per atom and volumes by 1.5% on average. Its competing phases and elements may have used any of our builds. Put on one zero, their energies agreed within 0.13 meV per atom in nine of ten, but about one magnetic run in fifty ended in another state."}, "notes": ["A learned potential took the relaxation's first steps, and DFT finished it. No distortion of lower symmetry was looked for, except any that an order of spins or orbitals brings, so the crystal may be unstable against one.", "The values with spin–orbit coupling rest on a further run, with no atom moved. All the others leave it out.", "The hull is built from a list of measured and predicted phases of these elements, in the same method. Most of those were relaxed by a learned potential and then loosely by DFT, which in a few left the potential's cell as it was.", "In our tests the cohesive energies of 22 transition metals missed by 0.4 eV per atom on average, and a compound carries its elements' errors in proportion.", "The states at the Fermi level are averaged over about 0.1 eV.", "A label such as Mg1 counts that element's sites, in the structure's order.", "The formation energy is relative to hcp Mg and hcp Hf.", "Our list of phases has no other structure of this formula, so none was compared.", "The relaxed crystal is itself among the listed phases, one from the Materials Project."], "structure": {"cell": {"a": 6.383, "c": 10.16}, "sites": [["Mg", "1a", 0, 0, 0], ["Mg", "2h", "1/3", "2/3", 0.2548], ["Mg", "3j", 0.4994, 0.5006, 0], ["Mg", "3k", 0.5033, 0.4967, 0.5], ["Mg", "6n", 0.8363, 0.1637, 0.2521], ["Hf", "1b", 0, 0, 0.5]], "relaxed_in": "r²SCAN", "before_relaxation": {"source": "a calculated one from the Alexandria database", "space_group": "P-6m2", "cell": {"a": 6.408, "c": 10.218}, "sites": [["Mg", "1a", 0, 0, 0], ["Mg", "2h", "1/3", "2/3", 0.256], ["Mg", "3j", 0.5, 0.5, 0], ["Mg", "3k", 0.5027, 0.4973, 0.5], ["Mg", "6n", 0.8368, 0.1632, 0.2544], ["Hf", "1b", 0, 0, 0.5]]}}, "values": {"formation_energy_eV_per_atom": 0.043, "energy_above_hull_meV_per_atom": 44, "cohesive_energy_eV_per_atom": 1.96, "band_gap_eV": 0.0, "states_at_fermi_level_per_eV_per_atom": 0.45, "unenhanced_sommerfeld_coefficient_mJ_per_K2_per_mol_of_atoms": 1.05, "density_g_per_cm3": 2.52, "volume_Å3_per_atom": 22.41, "magnetic_order": "none", "formation_energy_with_spin_orbit_eV_per_atom": 0.043, "band_gap_with_spin_orbit_eV": 0.0, "states_at_fermi_level_with_spin_orbit_per_eV_per_atom": 0.45, "dimensions_of_bonding": 3, "is_polar": false, "nearest_neighbours_Å": {"Mg–Hf": 3.1, "Mg–Mg": 3.12}, "neighbours": {"Mg1": "12 Mg (6 at 3.14 and 6 at 3.19 Å) [anticuboctahedron]", "Mg2": "12 Mg (3 at 3.12, 3 at 3.17 and 6 at 3.19 Å) [anticuboctahedron]", "Mg3": "12 Mg at 3.17 to 3.20 Å [anticuboctahedron]", "Mg4": "10 Mg (6 at 3.12, 2 at 3.13 and 2 at 3.26 Å) and 2 Hf at 3.19 Å [anticuboctahedron]", "Mg5": "1 Hf at 3.10 Å and 11 Mg at 3.12 to 3.25 Å [anticuboctahedron]", "Hf": "12 Mg (6 at 3.10 and 6 at 3.19 Å) [anticuboctahedron]"}, "lowest_mixture_of_other_formulas": [{"formula": "Mg", "share_of_atoms": 0.875}, {"formula": "MgHf", "space_group": "P4/nmm", "share_of_atoms": 0.125, "formation_energy_eV_per_atom": -0.007, "structure_is_from": "Alexandria"}], "energy_above_that_mixture_meV_per_atom": 44}, "notes_on_the_results": {"notes": ["No lower state came from starting with parallel or opposed spins. The first, coarse run had moments, which died in the relaxation."]}, "run_times": {"relaxation_and_ground_state": ["The learned potential PET-MAD, first guess at the structure, which DFT may not use (16 atoms): 11 s on 4 vCPUs (AMD EPYC).", "r²SCAN single point, 4 runs (16 atoms): from 16 s (144 k-points, light settings) to 35 s (144 k-points, spin-polarised, light settings) on 4 vCPUs (AMD EPYC), summing to 1.8 min.", "r²SCAN single point, 4 runs: from 20 s to 30 s (both of those: 32 atoms, 72 k-points, spin-polarised, light settings) on 16 vCPUs, summing to 1.7 min.", "r²SCAN relaxation, 2 runs (16 atoms, 144 k-points, spin-polarised, 5 steps): 29 to 35 s each on 16 vCPUs (AMD EPYC).", "r²SCAN single point with band energies (16 atoms, 144 k-points, bands at 88 k-points): 22 s on 16 vCPUs (AMD EPYC).", "r²SCAN single point with density of states (16 atoms, 75 k-points, 600-point k-mesh for the density of states): 15 s on 16 vCPUs (AMD EPYC).", "r²SCAN+SOC single point with density of states (16 atoms, 75 k-points, 600-point k-mesh for the density of states): 24 s on 16 vCPUs (AMD EPYC).", "Together these used 69 vCPU-minutes."]}}